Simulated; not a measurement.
{"property": "binding of a point defect to a dislocation", "host": "BAs", "host_structure": "zinc-blende", "dislocation": "30° Shockley partial", "burgers_vector": "1/6⟨112⟩, 1.95 Å long", "line": "⟨110⟩", "glide_plane": "{111}", "core": "B core", "form": "glide set, with its core atoms paired along the line", "defect": "Mg in place of B", "series": ["Substitutes for B, and its vacancy, at the 30° Shockley partial (B core) in BAs, by defect", "Mg in place of B at the dislocations of BAs, by dislocation"], "definition": "The defect's energy in the perfect crystal less that at its best place found at the core, each over the same cell without it, so that a positive value means attraction. The defect is defined by the atoms added and removed, and may take any shape. The main value has the Fermi level at the middle of each method's own gap, and on each side the charge that HSE06 makes stable there, among those found. The cores' own bands keep their filling.", "cell": "A periodic cell of 576 atoms, 13.5 Å long along the line, has two straight dislocations of opposite sign, joined by a ribbon of intrinsic stacking fault. Each lies 16 Å from the nearest other, and the cell was strained to cancel its mean stress, except along the line. The two cores are chemically unlike, and can carry opposite charges, which shifts each one's electrostatic potential. One dislocation takes the defect.", "method": "Plane-wave PAW DFT in our DFT code, at 0 K, with no vibrations or spin–orbit coupling. Every run has a cutoff of 330 eV (the middle of its fade, and below the program's default for many elements), with our DFT code's larger frozen core for As, and Gaussian smearing of 0.01 eV. r²SCAN relaxed the structures, at its own lattice. The values in HSE06 and a dielectric-dependent r²SCAN hybrid (10.7% exact exchange, which is 1/ε∞ in r²SCAN) are single points on those. Each supercell's energy follows our DFT code's search for lower electronic states, magnetic ones included. The reference is a perfect supercell of 576 atoms with the same length along the line. Forces are under 0.02 eV/Å, at the k-point (¼, ¼, ¼). Charged cells have Kumagai and Oba's correction, with r²SCAN's static permittivity (a mean of 9.4), and the two cells are aligned by the potential at the atoms farthest from the cores. A charge counts only where our own test finds its carriers bound to the defect, and not spread through the cell or along a core. A carrier that only a hybrid's own relaxation would trap is missed.", "search": "At the core the learned potential PET-MAD made 62 relaxations, from unlike sites and from random leaps. At each charge of the main search another learned potential relaxed 42 starts. DFT relaxed 22 structures: the lowest of those and some sites picked for their strain or bonding, and at other charges its own lowest and some with a bond opened. The perfect crystal was searched likewise, with 4 in DFT.", "known_errors": "This kind of calculation missed its small check against measurements. In Si, r²SCAN binds neutral O 44% and neutral B 90% more strongly than measured, and neutral Au 53% more weakly, though measurements average over sites. A weaker check of sites, mostly against images of nitride alloys, passed with 9 of 10: in eight cases in GaN, AlN and diamond (four from one experiment) r²SCAN puts the solute on the observed side of the core, as its size alone would, and in GaN it picks the dislocation that gathers more Al, but not the one that gathers more Mg. Binding energies in other hosts, and the charge levels, are unchecked. In 15 repeats, a cell with 1.8 times the atoms changed r²SCAN's binding by 0.025 eV (3%) on average, and by up to 0.08 eV (20%) for a charged dopant in GaAs. In 5, a longer line changed it by 0.016 eV (1%) on average. In 29 random cases, two searches from different seeds, one twice as wide and neither with exchanges of atoms, gave main values within 0.05 eV in 25. For a vacancy and an interstitial in SiC they differed by 0.6 and 0.7 eV (19 and 66%). In 6 cases the energy at some charge differed by over 0.1 eV, so the other charges and the levels are less sure. On 67 bindings in 14 semiconductors, r²SCAN in VASP differed by 0.024 eV (2%) on average, and at most by 0.18 eV (43%), for Cu in InP. That leaves out five in which VASP ended in another spin state, and those in which it gave no value. In 58 tests of r²SCAN, PBEsol and RPBE on small cells, these settings gave forces within 0.5% of those at 600 eV with the default cores.", "doubts": ["A charged defect's binding here includes the electrostatic potential of a charged line, which depends on the distance to the other core, and in a real crystal on its screening.", "Some of these results are doubtful; see the notes after them."], "charge": {"at_the_core": -1, "in_the_perfect_crystal": -1}, "binding_energy_eV": {"r²SCAN": 1.03, "HSE06": 1.04, "dielectric-dependent r²SCAN hybrid": 1.05}, "agreement": "All find attraction. They span 0.02 eV, or 2% of their mean size.", "by_charge": {"+3": {"r²SCAN at the core": "leaves holes in a band", "r²SCAN in the perfect crystal": "not calculated"}, "+2": {"r²SCAN at the core": "5 As + 3 B at 2.42–2.89 Å, 1.0 μB, but not stable while the clean core is neutral, so the core itself may hold these carriers", "r²SCAN in the perfect crystal": "not calculated"}, "+1": {"r²SCAN at the core": "5 As + 3 B at 2.43–2.88 Å, 0.0 μB", "r²SCAN in the perfect crystal": "leaves holes in a band"}, "0": {"r²SCAN at the core": "4 As at 2.38–2.44 Å, 1.0 μB", "r²SCAN in the perfect crystal": "4 As at 2.35–2.36 Å, 1.0 μB", "binding_eV": {"r²SCAN": 1.32, "HSE06": 1.44}}, "−1": {"r²SCAN at the core": "4 As at 2.37–2.39 Å, 0.0 μB", "r²SCAN in the perfect crystal": "4 As at 2.35 Å, 0.0 μB", "binding_eV": {"r²SCAN": 1.03, "HSE06": 1.04}}}, "charge_levels": {"about": "Transitions between the charges that count, in eV above the perfect crystal's valence edge, so with no shallow, hydrogen-like ones. HSE06 has only the charges that r²SCAN makes stable, or nearly so, in or near its gap, at the core or in the crystal. The core's are given only within the window in which the clean core stays neutral, as judged by the clean array's bands and by opening a bond to trap two carriers.", "r²SCAN": {"crystal's_gap": 1.4, "in_the_perfect_crystal": {"0/−1": 0.08}, "window": [0.11, 0.7], "at_the_core": {"+1/0": 0.14, "0/−1": 0.37}, "binding_eV_with_the_Fermi_level_at_the_window's_ends": [1.32, 1.03]}, "HSE06": {"crystal's_gap": 1.84, "in_the_perfect_crystal": {"0/−1": 0.13}, "window": [0.12, 1.16], "at_the_core": {"+1/0": 0.45, "0/−1": 0.53}, "binding_eV_with_the_Fermi_level_at_the_window's_ends": [1.76, 1.04]}}, "by_place": {"about": "r²SCAN's binding at each unlike place that it relaxed, with the charge −1 there and in the perfect crystal. It leaves out 2 where the defect didn't hold that charge or the other dislocation changed, which may be lower.", "columns": ["x from the core's middle (Å)", "y", "the clean site's volume (% over the crystal's)", "nearest atoms", "binding (eV)"], "rows": [[1.5, -2.5, 6.6, "4 As at 2.37–2.39 Å", 1.03], [1.5, -2.5, 5.1, "4 As at 2.37–2.40 Å", 0.93], [0.0, 0.4, -8.0, "2 B + 4 As at 2.24–2.76 Å", 0.33], [0.3, 0.4, -7.4, "2 B + 4 As at 2.25–2.72 Å", 0.31], [-8.7, 8.5, 0.0, "4 As at 2.35 Å", 0.01, "between the dislocations"]]}, "structures_in_r²SCAN": {"about": "Of the main states. Atoms are given in Å from the guest, with z along the line, and at the core y normal to {111}. The crystal's nearest neighbours are 2.07 Å apart. A Löwdin charge depends on its basis, and suits only a comparison of the two places.", "clean_core": {"period_ang": 6.77, "in_6.77_ang_of_line": {"rings_of_3_4_5_or_7_atoms": {"5": 3}, "atoms_without_their_four_usual_neighbours": {"B bonded to 3 As and 1 B": 2}}, "shortest_and_longest_bonds_ang": {"B–As": [2.0, 2.19], "B–B": [1.82, 1.82]}, "least_and_greatest_bond_angle_deg": [87, 130]}, "at_the_core": {"ang_from_the_core's_middle": 2.9, "side": "away from the extra half-plane (stretched)", "clean_site's_Voronoi_volume_percent_over_the_crystal's": 6.6, "clean_site's_neighbours": {"As": 4}, "electron's_potential_energy_at_the_clean_site_over_the_far_atoms'_eV": -0.07, "nearest_atoms": "4 As at 2.37–2.39 Å", "ang_off_its_site": 0.14, "host_atoms_that_moved_over_0.3_bonds": 0, "Lowdin_charge_e": 1.44, "moment_added_to_the_cell_muB": 0.0, "charge_correction_eV": 0.09, "atoms": ["Mg 0.00 0.00 0.00", "As 0.34 2.29 0.52", "As -2.21 -0.75 -0.51", "As 1.23 -0.86 -1.86", "As 1.30 -0.80 1.84", "B -3.01 -0.01 1.20", "B 1.29 2.79 -1.30", "B 0.22 -0.03 3.40", "B -1.96 -2.81 -0.35", "B 0.18 -0.06 -3.45", "B 1.14 -2.86 1.63", "As -1.84 -0.67 2.98", "B 3.16 -0.09 -1.65", "B 1.12 -2.90 -1.83", "B -1.40 3.01 1.43", "B 3.22 -0.08 1.81", "As 0.42 2.02 -3.09"]}, "in_the_perfect_crystal": {"nearest_atoms": "4 As at 2.35 Å", "ang_off_its_site": 0.01, "host_atoms_that_moved_over_0.3_bonds": 0, "Lowdin_charge_e": 1.44, "moment_added_to_the_cell_muB": 0.0, "charge_correction_eV": 0.09, "atoms": ["Mg 0.00 0.00 0.00", "As 1.12 -0.79 1.90", "As 1.12 -0.79 -1.90", "As -2.21 -0.79 0.00", "As 0.01 2.35 0.00", "B 0.03 -0.02 3.44", "B 0.03 -0.02 -3.44", "B -3.00 -0.02 1.72", "B -3.00 -0.02 -1.72", "B -0.98 2.83 1.72", "B -0.98 2.83 -1.72", "B -2.00 -2.82 0.00", "B 1.99 2.83 0.00", "B 1.02 -2.83 -1.74", "B 3.00 -0.02 -1.74", "B 1.02 -2.83 1.74", "B 3.00 -0.02 1.74"]}}, "notes_on_the_results": {"doubts": ["In r²SCAN the clean cell would itself take up charge at that Fermi level, so the neutral line isn't the true reference there."]}, "run_times": ["r²SCAN relaxation of the host alone in the dipole's cell, with a search for lower electronic states, in our DFT code (576 atoms): 33 s on one H100.", "a search of a defect's sites and shapes, with the learned potential PET-MAD, 2 runs (576 atoms): 280 to 445 s each on 16 vCPUs (AMD EPYC).", "r²SCAN relaxation of the defect in the dipole's cell, with a search for lower electronic states, in our DFT code, 22 runs (576 atoms): 21 to 72 s each on one H100.", "relaxations with a learned potential, and not DFT, 8 runs (576 atoms): 5 to 10 s each on one shared H100.", "r²SCAN relaxation of the host after the guest has left, in the dipole's cell, with a search for lower electronic states, in our DFT code, 4 runs (576 atoms): 21 to 30 s each on one H100.", "HSE06 single point of the defect in the dipole's cell, with a search for lower electronic states, in our DFT code, 4 runs (576 atoms): 37 to 42 s each on one H100.", "HSE06 single point of the host alone in the dipole's cell, with a search for lower electronic states, in our DFT code (576 atoms): 39 s on one H100.", "r²SCAN relaxation of carriers that the clean core traps, in the dipole's cell, with a search for lower electronic states, in our DFT code, 2 runs (576 atoms): 32 to 42 s each on one H100.", "dielectric-dependent r²SCAN hybrid single point of the defect in the dipole's cell, with a search for lower electronic states, in our DFT code (576 atoms): 45 s on one H100.", "dielectric-dependent r²SCAN hybrid single point of the host alone in the dipole's cell, with a search for lower electronic states, in our DFT code (576 atoms): 48 s on one H100.", "r²SCAN relaxation of the host alone in the perfect supercell, with a search for lower electronic states, in our DFT code (576 atoms): 20 s on one H100.", "r²SCAN relaxation of the defect in the perfect supercell, with a search for lower electronic states, in our DFT code, 4 runs (576 atoms): 20 to 32 s each on one H100.", "HSE06 single point of the defect in the perfect supercell, with a search for lower electronic states, in our DFT code, 2 runs (576 atoms): 38 to 51 s each on one H100.", "HSE06 single point of the host alone in the perfect supercell, with a search for lower electronic states, in our DFT code (576 atoms): 38 s on one H100.", "dielectric-dependent r²SCAN hybrid single point of the defect in the perfect supercell, with a search for lower electronic states, in our DFT code (576 atoms): 47 s on one H100.", "dielectric-dependent r²SCAN hybrid single point of the host alone in the perfect supercell, with a search for lower electronic states, in our DFT code (576 atoms): 47 s on one H100."]}